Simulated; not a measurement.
{"formula": "CeFe4P12", "space_group": "Im-3", "property": "the gap, split-off energies, and Rashba and valley splittings of an insulator", "method": {"name": "a study of the band edges with spin–orbit coupling, starting from the crystal as relaxed in r²SCAN", "program": "dft", "settings": {"functional": "r2SCAN"}, "run_in": "r²SCAN with spin–orbit coupling", "as_run": ["The DFT code calculated the crystal again in r²SCAN with spin–orbit coupling, self-consistently and with no atom moved."], "in_general": "The DFT code finds the band edges self-consistently with spin–orbit coupling, on the ground state's structure. A Rashba or other linear coefficient is half the slope at which the spins' branches part, from where time reversal joins them. In r²SCAN, split-off energies lie typically 5% under the measurements in Carrier and Wei (arXiv:cond-mat/0403409). One giant Rashba splitting matches Sakano's photoemission (arXiv:1205.3005). The gaps are too narrow. The DFT code gives the levels and spins. Our own scripts take their differences and slopes, and take the crystal field out of a split-off energy by Hopfield's model."}, "notes": ["The DFT code calculated the crystal again in r²SCAN with spin–orbit coupling, self-consistently and with no atom moved.", "The crystal has an inversion, which with time reversal keeps every level twofold, so no band's spins are split."], "values": {"band_gap_with_spin–orbit_coupling_in_r²SCAN_in_eV": 0.49, "split-off_energy_of_the_valence_edge_in_r²SCAN_in_eV": null, "spin_splitting_at_the_valence_edge_in_r²SCAN_in_meV": 0, "linear_coefficient_of_the_valence_edge's_spin_splitting_in_r²SCAN_in_eV_Å": 0, "share_of_Rashba's_pattern_in_the_valence_edge's_spins_in_r²SCAN_in_%": 0, "share_of_the_valence_edge's_spins_on_one_axis_in_r²SCAN_in_%": null, "overall_share_of_the_valence_edge's_spins_on_one_axis_in_r²SCAN_in_%": null, "split-off_energy_of_the_conduction_edge_in_r²SCAN_in_eV": null, "spin_splitting_at_the_conduction_edge_in_r²SCAN_in_meV": 0, "linear_coefficient_of_the_conduction_edge's_spin_splitting_in_r²SCAN_in_eV_Å": 0, "share_of_Rashba's_pattern_in_the_conduction_edge's_spins_in_r²SCAN_in_%": 0, "share_of_the_conduction_edge's_spins_on_one_axis_in_r²SCAN_in_%": null, "overall_share_of_the_conduction_edge's_spins_on_one_axis_in_r²SCAN_in_%": null, "valley_splitting_of_the_valence_edge_in_r²SCAN_in_meV": 0}, "structure": {"cell": {"a": 7.761}, "sites": [["Ce", "2a", 0, 0, 0], ["Fe", "8c", 0.25, 0.25, 0.25], ["P", "24g", 0, 0.151, 0.3513]], "relaxed_in": "r²SCAN", "starting_structure": "a calculated one from the Materials Project"}, "notes_on_the_results": {"notes": ["Band gap with the coupling: 0.49 eV, indirect, from Γ to a point near k = (0.44, 0, 0.27), against 0.55 eV without it. At the valence edge's k-point the direct gap is only 14 meV wider. Here k is in the reciprocal axes of the conventional cell.", "Without the coupling, neither edge is a threefold level that lies clear of the other bands, so no split-off energy is given."]}, "run_times": {"this_calculation": ["r²SCAN+SOC single point with band energies (17 atoms, 4×4×4 k-mesh, with a search for the band edges over many further k-points): 2.0 min on 16 vCPUs (AMD EPYC)."]}}